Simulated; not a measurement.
{"formula": "Rb2BaSnO4", "space_group": "I-4", "property": "orbital make-up of the electronic states", "method": {"name": "r²SCAN, with Löwdin's projections of the states", "program": "our DFT code", "known_error": "In our tests on 61 crystals, our DFT code and VASP agreed within 0.05 eV on a centre and 1 point on a share nine times in ten, but another choice of orbitals often changes a share by 10 to 60% of itself, and typically moves a centre by 0.1 eV, or by 0.3 for an early metal's d and 0.7 for a metal's p."}, "notes": ["Our DFT code projects the states on free atoms' orbitals, made orthogonal by Löwdin's method, and our own script averages over energy, so counts and shares are approximate.", "A shell's centre is the mean energy of the middle 80% of its filled states, over all its element's atoms, and its marks are the means around their 10% and 90% points. Its count includes its share of the bonds, so a formally empty shell has one too.", "What a shell has below the lowest energy that is counted, as in the 2s bands of N, O and F, is left out, so its count can be short.", "Energies are from the valence-band top, and states are counted down to −12 eV, or −17 for Rb 4p, Ba 5p and Sn 5s. A shell may have gaps between its marks, so its centre is a mean and needn't be a level. Weight in a distant band can pull a mark far out, and the centre too.", "The shares of the highest filled and the lowest empty state are means over any states that are degenerate with them. Those within 0.3 eV can differ, since a flatter band nearby can outweigh that state.", "The empty d shell of Ba is projected on for the shares, and not for the counts.", "The d shell of Ba is wide enough to take in part of the neighbours' states, so its weight in the filled states can be too high.", "These states are calculated without spin–orbit coupling, which would split Ba 5p, Rb 4p and Sn 5p.", "The remaining notes are on the crystal's structure and ground state.", "The gap in r²SCAN is typically 20 to 30% too narrow, by our tests."], "caution": "Some of these results are doubtful; see the notes after them.", "structure": {"cell": {"a": 6.432, "c": 8.854}, "sites": [["Rb", "2a", 0, 0, 0], ["Rb", "2c", 0, 0.5, 0.25], ["Ba", "2b", 0, 0, 0.5], ["Sn", "2d", 0, 0.5, 0.75], ["O", "8g", 0.1706, 0.2978, 0.6378]], "relaxed_in": "r²SCAN", "starting_structure": "a calculated one from the Alexandria database"}, "values": {"filled_shells": {"Rb 4p": {"electrons_per_atom": 6.0, "centre_eV": -9.6, "lower_mark_eV": -10.4, "upper_mark_eV": -9.0}, "Ba 5p": {"electrons_per_atom": 5.9, "centre_eV": -10.25, "lower_mark_eV": -10.5, "upper_mark_eV": -9.1}, "Sn 5s": {"electrons_per_atom": 0.7, "centre_eV": -4.76, "lower_mark_eV": -5.2, "upper_mark_eV": -4.7}, "Sn 5p": {"electrons_per_atom": 1.0, "centre_eV": -2.13, "lower_mark_eV": -2.8, "upper_mark_eV": -1.9}, "O 2p": {"electrons_per_atom": 5.2, "centre_eV": -0.92, "lower_mark_eV": -3.0, "upper_mark_eV": -0.1}}, "shares_within_0.3_eV_of_the_valence_band_top_percent": {"O 2p": 93, "Ba 5d": 2, "the rest": 5}, "shares_within_0.3_eV_of_the_conduction_band_bottom_percent": {"O 2p": 12, "Sn 5s": 6, "Ba 5d": 1, "the rest": 81}, "shares_of_the_highest_filled_state_percent": {"O 2p": 94, "Ba 5d": 1, "the rest": 5}, "shares_of_the_lowest_empty_state_percent": {"O 2p": 10, "Sn 5s": 6, "the rest": 84}}, "ground_state": {"method": "r²SCAN", "program": "our DFT code", "energy_above_hull_meV_per_atom": 90, "magnetic_order": "none"}, "notes_on_the_results": {"notes": ["The highest energy at which Rb 4p holds most of the states is −8.94 eV, and the next band begins 3.90 eV above that. The highest energy at which Ba 5p holds most of the states is −10.24 eV, with no empty range between that and the next filled states.", "The rest of the states lies in shells that aren't named, such as most elements' outer s, or in no orbital, as between the atoms. At the conduction-band bottom it is so large that the named shells are a poor description. Most metals' empty p shells aren't projected on, so their neighbours' counts and shares take in part of that weight."]}, "run_times": {"this_property": ["Our DFT code, r²SCAN single point with density of states, 2 runs (8 atoms, 6×6×6 k-mesh, 12×12×12 k-mesh for the density of states): 43 to 48 s each on 16 vCPUs (Intel Xeon).", "Of these, the runs added for the analysis of the shells (methods run: r²SCAN) used 11 vCPU-minutes.", "Of these, the runs added for the analysis of the band edges (methods run: r²SCAN) used 13 vCPU-minutes.", "A calculation may also rest on runs that weren't added for it."]}}